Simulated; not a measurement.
{"formula": "Sn4Te3S", "space_group": "Pmn2_1", "property": "relaxed structure and formation energy", "method": {"name": "r²SCAN+rVV10", "program": "our DFT code"}, "notes": ["A learned potential took the relaxation's first steps, and DFT finished it. No distortion of lower symmetry was looked for, except any that an order of spins or orbitals brings, so the crystal may be unstable against one.", "The values with spin–orbit coupling rest on a further run, with no atom moved. All the others leave it out. In our tests on six compounds, our DFT code and VASP differed by 0.01 eV per atom on average in the coupling's effect on the formation energy.", "The hull is built from a list of measured and predicted phases of these elements, in the same method. Most of those were relaxed by a learned potential and then loosely by DFT, which in a few left the potential's cell as it was.", "A label such as Sn1 counts that element's sites, in the structure's order.", "The formation energy is relative to grey Sn, trigonal Te and orthorhombic S₈.", "Its two gaps alone don't show whether spin–orbit coupling has inverted the bands."], "caution": "Some of these results are doubtful; see the notes after them.", "structure": {"cell": {"a": 12.424, "b": 6.296, "c": 6.294}, "sites": [["Sn", "2a", 0, 0.2056, 0], ["Sn", "2a", 0, 0.7651, 0.4508], ["Sn", "4b", 0.2412, 0.7493, 0.9994], ["Te", "2a", 0, 0.2493, 0.5093], ["Te", "4b", 0.2498, 0.7504, 0.507], ["S", "2a", 0, 0.7854, 0.03]], "relaxed_in": "r²SCAN+rVV10", "before_relaxation": {"source": "a calculated one from the Alexandria database", "space_group": "Pmn2_1", "cell": {"a": 12.554, "b": 6.381, "c": 6.391}, "sites": [["Sn", "2a", 0, 0.1999, 0], ["Sn", "2a", 0, 0.7652, 0.4477], ["Sn", "4b", 0.2409, 0.7502, 0.9961], ["Te", "2a", 0, 0.2465, 0.513], ["Te", "4b", 0.2496, 0.7498, 0.5135], ["S", "2a", 0, 0.7826, 0.0296]]}}, "values": {"formation_energy_eV_per_atom": -0.295, "energy_above_hull_meV_per_atom": 48, "cohesive_energy_eV_per_atom": 3.35, "band_gap_eV": 0.19, "gap_is_direct": false, "least_direct_gap_eV": 0.21, "density_g_per_cm3": 6.0, "volume_Å3_per_atom": 30.77, "magnetic_order": "none", "formation_energy_with_spin_orbit_eV_per_atom": -0.283, "band_gap_with_spin_orbit_eV": 0.1, "least_direct_gap_with_spin_orbit_eV": 0.12, "dimensions_of_bonding": 3, "is_polar": true, "nearest_neighbours_Å": {"Sn–S": 2.65, "Sn–Te": 3.07}, "neighbours": {"Sn1": "1 S at 2.65 Å and 4 Te (1 at 3.10, 2 at 3.12 and 1 at 3.22 Å) [SnSTe₄ square pyramid]", "Sn2": "1 S at 2.65 Å and 4 Te (1 at 3.07, 2 at 3.12 and 1 at 3.27 Å) [SnSTe₄ square pyramid]", "Sn3": "1 S at 3.01 Å and 5 Te at 3.10 to 3.22 Å [SnSTe₅ octahedron, angles 87 to 96°]", "Te1": "6 Sn at 3.07 to 3.27 Å", "Te2": "6 Sn at 3.10 to 3.20 Å", "S": "4 Sn (2 at 2.65 and 2 at 3.01 Å, the nearest two 97° apart)"}, "shortest_distances_of_other_pairs_Å": {"Sn–Sn": 3.97}, "lowest_mixture_of_other_formulas": [{"formula": "SnTe", "space_group": "Fm-3m", "share_of_atoms": 0.75, "formation_energy_eV_per_atom": -0.283, "structure_is_from": "the Materials Project"}, {"formula": "SnS", "space_group": "Pnma", "share_of_atoms": 0.25, "formation_energy_eV_per_atom": -0.522, "structure_is_from": "the Materials Project"}], "energy_above_that_mixture_meV_per_atom": 48}, "notes_on_the_results": {"notes": ["With a gap as narrow as this crystal's, r²SCAN+rVV10 can put the wrong valley lowest, as it does in Ge.", "Through their 4 Te and 1 S, Sn1 and Sn2 each share edges with 7 Sn, and corners with 9 Sn (Sn–Te–Sn 88 to 170°). Through its 5 Te and 1 S, Sn3 shares edges with 10 Sn, and corners with 8 Sn (Sn–Te/S–Sn 93 to 178°).", "Another structure of this formula, one from Alexandria in space group R-3m, lies 10 meV per atom below the crystal. That structure has a formation energy of −0.305 eV per atom and 29.6 Å³ per atom, and is listed with 8 atoms in its primitive cell. On its own mesh of k-points, that structure's gap is zero in r²SCAN+rVV10.", "No moments survive from a start with parallel spins.", "The band gap is indirect, from the zone-boundary point k = (0, 0.5, 0.5) to a point near k = (0, 0.43, 0.44). At their nearest, the two edges' k-points lie 0.09 Å⁻¹ apart. The least direct gap lies at a point near k = (0, 0.45, 0.43). Here k is in the reciprocal axes of the conventional cell.", "In r²SCAN+rVV10, a gap as narrow as this crystal's is often half the real one, or less."], "on_the_method": {"known_error": "On compounds with a large volume per atom in our tests, it missed measured formation enthalpies by 0.06 eV per atom and volumes by 1.7% on average. Its competing phases and elements may have used any of our builds. Put on one zero, their energies agreed within 0.13 meV per atom in nine of ten, but about one magnetic run in fifty ended in another state."}}, "run_times": {"relaxation_and_ground_state": ["The learned potential PET-MAD, first guess at the structure, which DFT may not use (16 atoms): 19 s on 4 vCPUs (AMD EPYC).", "Our DFT code, r²SCAN+rVV10 single point, 3 runs (16 atoms): from 20 s (24 k-points) to 40 s (72 k-points) on 4 vCPUs (AMD EPYC), summing to 91 s.", "Our DFT code, r²SCAN+rVV10 relaxation (16 atoms, 48 k-points, 9 steps): 27 s on 16 vCPUs (AMD EPYC).", "Our DFT code, r²SCAN+rVV10 single point with band energies, 5 runs (16 atoms, 48 k-points): from 11 s (bands at 10 k-points) to 23 s (bands at 70 k-points) on 16 vCPUs (AMD EPYC), summing to 71 s.", "Our DFT code, r²SCAN+rVV10+SOC single point with band energies, 2 runs (16 atoms, 24 k-points): 37 s (bands at 14 k-points) and 2.3 min (with a search for the band edges over many further k-points) on 16 vCPUs (AMD EPYC).", "Together these used 80 vCPU-minutes."]}}